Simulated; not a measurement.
{"formula": "EuNi2Cu3", "space_group": "P6/mmm", "property": "optical response and colour of a metal", "method": {"name": "r²SCAN", "program": "dft", "known_error": "In our tests on 21 metals, its reflectance near 633 nm missed the measured one by 4 percentage points in the median, but by 19 to 28 in copper, TiN and AuAl₂, and in an earlier test by 38 in VN."}, "notes": ["The spectrum is that of independent particles, without local fields or spin–orbit coupling. The free electrons' damping isn't calculated, but taken as 0.1 eV. The transitions between bands are smeared by 0.1 eV, and their lifetimes, which would smooth peaks and dips, are left out.", "A reflectance is a flat surface's at normal incidence, and the colour is that of its mirror reflection in daylight. They and ε are means over polarisations. The film is free-standing and has that mean ε, and the sunlight is AM1.5G. The sphere is far smaller than the wavelength, and a value for a range is a mean over photon energy. The dip is the lowest clear local minimum from 390 to 750 nm, and its place is only rough.", "r²SCAN puts the filled d bands of Cu too high, so any transitions from them begin too low, in a true metal by some tenths of an eV. These are the figures of the magnetic order that is given, and can change much with that order. The plasma energy and colour can be far off if the moments are false. r²SCAN misplaces the f levels of Eu, so the transitions from or to them are unreliable.", "The lowest plasmon is taken as the first energy at which ε₁ rises through zero with an ε₂ under 2, or under 5 if that zero is sharp.", "The remaining notes are on the crystal's structure and ground state.", "r²SCAN puts Eu's filled 4f levels too high, which narrows the gap of a compound of divalent Eu or closes it, and its volume can be 5% too small. It also binds trivalent Eu too weakly, by about 0.6 eV for each Eu atom beyond its usual error, in our test against measurement.", "r²SCAN can choose the wrong magnetic order in a metal."], "caution": "The crystal's structure or ground state is in some doubt; see the notes after the results.", "structure": {"cell": {"a": 4.996, "c": 3.985}, "sites": [["Eu", "1a", 0, 0, 0], ["Ni", "2c", "1/3", "2/3", 0], ["Cu", "3g", 0.5, 0, 0.5]], "relaxed_in": "r²SCAN", "starting_structure": "a calculated one from the Open Quantum Materials Database"}, "values": {"unscreened_plasma_energy_of_free_electrons_eV": 4.15, "least_unscreened_plasma_energy_over_polarisations_eV": 4.01, "polarisation_of_plasmon_and_onset": "none, as they are those of the mean ε", "lowest_plasmon_eV": null, "interband_onset_eV": null, "reflectance_percent": {"450 nm": 56, "550 nm": 53, "633 nm": 60, "650 nm": 61}, "permittivity_at_633_nm": {"ε1": -6.9, "ε2": 16}, "dip_in_reflectance": {"wavelength_nm": 520, "reflectance_percent": 52}, "interband_ε2": {"0.5 eV": 79, "0.75 eV": 62, "1 eV": 41, "1.25 eV": 27, "1.5 eV": 23, "2 eV": 16, "3 eV": 12, "5 eV": 4.8}, "plasmonic_quality_−ε1/ε2_at_633_nm": 0.42, "colour_CIELAB": {"L*": 79, "a*": 6, "b*": -1, "C*": 6}, "sunlight_absorbed_by_an_opaque_piece_percent": 36, "daylight_through_a_10_nm_film_percent": 29, "width_of_hyperbolic_range_eV": 0.0, "absorption_of_a_small_sphere_in_water_um2_per_um3": {"400 to 700 nm": 18, "700 to 1350 nm": 5.0}, "mean_interband_ε2_from_800_to_2500_nm": 44}, "ground_state": {"method": "r²SCAN", "program": "dft", "energy_above_hull_meV_per_atom": 26, "magnetic_order": "ferromagnetic"}, "notes_on_the_results": {"notes": ["The free electrons' plasma energy is 4.15 eV (4.2 across c and 4.0 along c). The mean ε₁ first rises through zero at 8.31 eV, but with an ε₂ of 2.6 that is too damped to count as a plasmon. With such a loss a zero counts only if its width is under a fifth of its energy, and this one's width is more than that energy. The mean ε has no plasmon up to 24 eV.", "The mean ε₂ of the transitions between bands is already over 1 at 0.3 eV, the lowest energy that is looked at, so no onset is given.", "At 633 nm, depending on the polarisation, it reflects 58% across c and 65% along c, a contrast of 7 points.", "The absorption of a small sphere of it in water has no strong, clear peak between 0.5 and 5 eV, but rises to 94 μm² per μm³ by 5 eV. The sphere's plasmon needs ε₁ near −3.5 and a small ε₂.", "From 7.25 eV to 8 eV, the highest that is looked at, ε₁ is negative for one polarisation and positive for another. But to count as hyperbolic it has to be larger in size than ε₂ in both, and no such range is 0.05 eV wide. Within that stretch it comes nearest at 7.62 eV, where ε is −0.71 + 3.0i across c and 0.51 + 2.1i along c.", "The remaining notes are on the crystal's structure and ground state.", "Another structure of this formula, one built by analogy with a form of LaCu₃Al₂, in space group Cmmm, lies 22 meV per atom below the crystal."]}, "run_times": {"this_property": ["r²SCAN single point with independent-particle optics (6 atoms, 1,400 k-points, 109 bands, k·p interpolation between the k-points, spin-polarised): 4.1 min on 4 vCPUs (Intel Xeon)."]}}